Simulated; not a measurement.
{"formula": "Hg4ZnTe5", "space_group": "R3m", "property": "Seebeck coefficient against doping and temperature", "of": {"carriers": "electrons"}, "method": {"name": "Boltzmann equation at a constant relaxation time, on r²SCAN's bands with spin–orbit coupling and without rVV10", "program": "The DFT code and BoltzTraP2 26.3.1", "known_error": "In our tests on six undoped semimetals at 300 K, it had the wrong sign in four, and missed the measured coefficients by 9 to 177 μV/K. In later tests with the DFT code on ScAs and WSi₂, whose bands overlap by over 1 eV, it had the right signs, and missed their small coefficients by up to 7 μV/K. In our tests on 18 doped crystals with gaps under 1 eV in r²SCAN, it missed 76 measured coefficients by 24 μV/K in the median, and nine in ten by under 100. Our checks add no k-points between the lines that a note describes, so a value can occasionally be off by several times what they show, above all where many bands cross near an edge, as in a supercell. The valence and conduction bands come so close near the Fermi level that the interpolation may not follow them, which our checks wouldn't show. That can put the mean conductivities about 10% off, the first set's mean coefficients about 10% or 10 μV/K, whichever is more, and the other values perhaps further."}, "notes": ["Each mass is that of one parabolic band with as many electrons and the same conductivity or Seebeck coefficient. Those are of the electrons alone, and count the undoped crystal's own among them.", "The values without an axis are for grains of all orientations side by side.", "While one sign of carrier conducts, the coefficient depends on how the relaxation time changes with energy, and not on its length. The second set of values has scattering in proportion to the density of states, which in doped crystals missed measurements by more, nearly always falling short, and sometimes had the wrong sign. Among undoped semimetals it had the measured sign in CoSi, NbP, NbAs, TaAs and ScAs, but on r²SCAN's bands not in Fe₂VAl.", "Doping only moves the Fermi level in the static crystal's bands, which is crude at 10²¹ per cm³. Phonon drag and polarons are left out, and whether the crystal can be so doped or so heated isn't calculated."], "caution": "Some of these results are doubtful; see the notes after them.", "structure": {"cell": {"a": 4.548, "c": 55.91}, "sites": [["Hg", "3a", 0, 0, 0], ["Hg", "3a", 0, 0, 0.1967], ["Hg", "3a", 0, 0, 0.4015], ["Hg", "3a", 0, 0, 0.5984], ["Zn", "3a", 0, 0, 0.7998], ["Te", "3a", 0, 0, 0.1462], ["Te", "3a", 0, 0, 0.3513], ["Te", "3a", 0, 0, 0.5482], ["Te", "3a", 0, 0, 0.7527], ["Te", "3a", 0, 0, 0.9497]], "relaxed_in": "r²SCAN+rVV10", "starting_structure": "a calculated one from the Materials Project"}, "values": {"net_doping_per_cm3": [1e+18, 1e+19, 1e+20, 1e+21], "seebeck_coefficient_microvolt_per_K": {"300 K": [-80, -55, null, null], "600 K": [-70, -91, null, null], "900 K": [-65, -88, -67, null]}, "seebeck_coefficient_with_scattering_by_density_of_states_microvolt_per_K": {"300 K": [-91, -19, null, null], "600 K": [-81, -44, null, null], "900 K": [-71, -53, 12, null]}, "seebeck_coefficient_by_axis_microvolt_per_K": {"a": {"300 K": [-71, -53, null, null], "600 K": [-58, -87, null, null], "900 K": [-54, -82, -68, null]}, "c": {"300 K": [-115, -61, null, null], "600 K": [-110, -103, null, null], "900 K": [-98, -105, null, null]}}, "conductivity_over_relaxation_time_1e18_per_ohm_m_s": {"300 K": [0.67, 2.5, null, null], "600 K": [1.6, 2.6, null, null], "900 K": [2.7, 3.3, 11, null]}, "conductivity_over_relaxation_time_by_axis_1e18_per_ohm_m_s": {"a": {"300 K": [0.79, 2.8, null, null], "600 K": [1.8, 2.9, null, null], "900 K": [3.0, 3.7, 13, null]}, "c": {"300 K": [0.42, 2.0, null, null], "600 K": [1.1, 2.0, null, null], "900 K": [1.9, 2.5, 8.2, null]}}, "undoped_seebeck_coefficient_microvolt_per_K": {"300 K": -51, "600 K": -62, "900 K": -61}, "undoped_seebeck_coefficient_with_scattering_by_density_of_states_microvolt_per_K": {"300 K": -103, "600 K": -85, "900 K": -73}, "undoped_seebeck_coefficient_by_axis_microvolt_per_K": {"a": {"300 K": -40, "600 K": -49, "900 K": -50}, "c": {"300 K": -97, "600 K": -107, "900 K": -95}}, "undoped_conductivity_over_relaxation_time_1e18_per_ohm_m_s": {"300 K": 0.57, "600 K": 1.5, "900 K": 2.6}, "undoped_conductivity_over_relaxation_time_by_axis_1e18_per_ohm_m_s": {"a": {"300 K": 0.69, "600 K": 1.7, "900 K": 3.0}, "c": {"300 K": 0.33, "600 K": 1.0, "900 K": 1.9}}, "undoped_carriers_of_each_sign_per_cm3": {"300 K": 1.3e+18, "600 K": 4.6e+18, "900 K": 1e+19}, "fermi_level_above_the_conduction_band_bottom_eV": {"300 K": [0.05, 0.17, null, null], "600 K": [0.08, 0.16, null, null], "900 K": [0.12, 0.17, 0.5, null]}, "conductivity_mass_in_electron_masses": {"300 K": [0.086, 0.11, null, null], "600 K": [0.11, 0.12, null, null], "900 K": [0.13, 0.14, 0.25, null]}, "seebeck_mass_in_electron_masses": {"300 K": [0.082, 0.087, null, null], "600 K": [0.088, 0.092, null, null], "900 K": [0.098, 0.1, 0.16, null]}, "highest_power_factor_over_relaxation_time_1e10_W_per_m_K2_s": {"300 K": 0.86, "600 K": 2.3, "900 K": null}, "doping_at_that_power_factor_per_cm3": {"300 K": 4e+18, "600 K": 2e+19, "900 K": null}, "seebeck_coefficient_at_that_power_factor_microvolt_per_K": {"300 K": -80, "600 K": -80, "900 K": null}, "overlap_of_these_bands_eV": 0.01}, "ground_state": {"method": "r²SCAN+rVV10", "program": "dft", "energy_above_hull_meV_per_atom": 14, "magnetic_order": "none"}, "notes_on_the_results": {"notes": ["The undoped crystal's own electrons and holes change the coefficient by 10 μV/K or more up to 10¹⁸ per cm³ at 300 K, up to 10¹⁹ at 600 K and up to 10¹⁹ at 900 K, and the second set's often at heavier doping and lower temperature too. Those values hang on the overlap, and on giving electrons and holes the same relaxation time. r²SCAN can close a real gap.", "The bands have an overlap of 0.01 eV, against a gap or overlap of under 0.05 eV without spin–orbit coupling. A narrow gap or an overlap can change much with the method, and these results with it.", "The sums count the calculated bands' states within 1.2 eV of the band edges, with BoltzTraP2's limit on the Fermi function's argument (fd._FD_XMAX) set to 60. For the second set, our script finds the mean squared velocity at each energy in bins of 0.005 meV, on up to eight randomly shifted k-meshes.", "BoltzTraP2 interpolated the bands from 231 k-points that symmetry leaves distinct, and misses further points near the edges by about 1 meV. The crystal's lattice planes lie up to 18.6 Å apart, so each k-point near a band edge was put on a line of 16 across the zone, at right angles to those planes. As a check, the sums were repeated with lines of half as many, and with a Fourier series that is smoother from one line to the next, and on a coarser mesh of the interpolated bands, each time with other random shifts. That changes the given tables of Seebeck coefficients and conductivities by 4% or less, with a coefficient's size taken as at least 86 μV/K and at most 500. Any that it changes by over 5%, or doesn't give, is null, as is an axis's coefficient wherever its conductivity is. So is any mass or power factor that rests on one, or itself changes by over 10%, or whose best doping isn't settled.", "If the real crystal has a gap, even HSE06 may leave it too narrow or closed, since the structure was relaxed without one, which can move the bonds that set it.", "The undoped values hang on the overlap, and the coefficient above all on the assumption that electrons and holes have the same relaxation time.", "A Seebeck coefficient is also null where the Fermi level would lie over 0.5 eV beyond the overlap, which wasn't calculated.", "The highest power factor is sought among the dopings of 10¹⁷ to 10²¹ per cm³ that give the coefficient the carriers' own sign, and leave the Fermi level within 0.5 eV of the overlap. At 300 and 600 K its coefficient is under 100 μV/K in size, so the carriers' own conduction of heat would leave a poor thermoelectric.", "The remaining notes are on the crystal's structure and ground state.", "The ground state's bands, in r²SCAN+rVV10, touch or overlap only slightly, and that functional can close a real gap."]}, "run_times": {"this_property": ["r²SCAN single point (10 atoms, 25 k-points): 7 s on 4 vCPUs (Intel Xeon 6975P-C).", "r²SCAN single point (10 atoms, 289 k-points): 23 s on 4 vCPUs (AMD EPYC).", "r²SCAN single point with band energies, 2 runs (10 atoms, 169 k-points): 22 s (bands at 88 k-points) and 34 s (bands at 266 k-points) on 16 vCPUs (AMD EPYC).", "r²SCAN single point with band energies (10 atoms, 169 k-points, bands at 3 k-points): 23 s on 4 vCPUs (AMD EPYC).", "r²SCAN+SOC single point with band energies, 4 runs (10 atoms, 196 k-points): from 24 s (bands at 8 k-points) to 50 s (bands at 51 k-points) on 16 vCPUs (AMD EPYC), summing to 2.5 min.", "r²SCAN+SOC single point with band energies (10 atoms, 196 k-points, bands at 161 k-points): 4.4 min on 16 vCPUs (Intel Xeon).", "BoltzTraP2, band interpolation and Boltzmann transport, 4 runs (10 atoms, 26 bands): from 84 s to 2.4 min (both of those: 231 irreducible k-points) on 4 vCPUs (Intel Xeon), summing to 7.0 min.", "Together these used 2.6 vCPU-hours."]}}